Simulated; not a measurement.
{"formula": "Ba2LaMnSe5", "space_group": "Cmc2_1", "property": "phonon spectrum", "method": {"name": "harmonic phonons by finite displacements in r²SCAN+rVV10", "program": "The DFT code for the forces and phonopy 4.13 for the dynamical matrices, with our own scripts for the force constants, their interpolation and the sums", "known_error": "In our tests of r²SCAN on magnetic insulators, mostly with a U, the highest optical frequency at Γ, without any longitudinal shift, was typically 1% from the measured one and at worst 35% (17 crystals), and the entropy, which lacks the spins' part, up to 22% too low (4). Those tests had phonopy's usual interpolation, and not this one, which hasn't been tested against measurement. It's least sure for the softest sound waves, which it can make too stiff or too soft, and so for the displacements, above all in layers, chains or molecules."}, "notes": ["The force constants are from frozen waves at 8 distinct wavevectors, on a superlattice that is at least 8 Å across. The softest waves were calculated again with more k-points.", "Its magnetic state has less symmetry than its space group, as has any distortion that comes with it, which can split modes, and where it makes two kinds of one named point, the softer is listed.", "The band gap in r²SCAN+rVV10 is too small for Born charges, so the LO–TO splitting is left out near Γ, and the top of each band of modes may be too low. So may the highest frequency, and any gap between the bands may be too wide or not be real.", "On a superlattice under 10 Å across the displacements may be off by 5% or more, since it has few of the long waves on which they rest.", "The sums over the modes are given whether or not the crystal survives to each temperature, and leave out anharmonicity, thermal expansion and the spins' part.", "An instability between the calculated wavevectors could be missed, as could a weak one to a uniform strain.", "The Debye temperature is that of a Debye spectrum with the same mean frequency, and can lie far from the usual one, which rests on the sound waves.", "Wavevectors q are in the reciprocal axes of the conventional cell. After ≡ comes the shortest equivalent one.", "The remaining notes are on the crystal's structure and ground state.", "r²SCAN+rVV10 can choose the wrong magnetic order, or give one to a crystal that really has none."], "caution": "Some of these results are doubtful; see the notes after them.", "values": {"has_imaginary_modes": false, "highest_frequency_cm-1": 255, "optical_frequencies_at_gamma_cm-1": [33, 40, 42, 46, 47, 51, 56, 61, 61, 62, 62, 70, 75, 77, 79, 82, 82, 84, 85, 86, 102, 103, 103, 106, 107, 110, 115, 118, 119, 122, 123, 126, 126, 133, 133, 135, 139, 140, 141, 148, 150, 150, 160, 175, 175, 208, 210, 212, 213, 254, 255], "frequencies_at_zone_boundary_cm-1": {"q = (1, 0, 0) ≡ (0, 1, 0)": [15, 26, 32, 32, 35, 37, 41, 49, 54, 55, 55, 56, 64, 66, 72, 76, 78, 79, 81, 84, 86, 88, 92, 102, 102, 104, 104, 107, 109, 115, 118, 119, 123, 123, 126, 126, 126, 129, 131, 136, 140, 141, 145, 151, 153, 157, 180, 182, 211, 212, 212, 214, 254, 255], "q = (0, 0, 1/2)": [17, 17, 29, 29, 37, 37, 48, 48, 52, 52, 58, 58, 62, 62, 73, 73, 75, 75, 81, 81, 84, 84, 96, 96, 106, 106, 107, 107, 112, 112, 117, 117, 123, 123, 125, 125, 135, 135, 138, 138, 141, 141, 149, 149, 155, 155, 175, 175, 209, 209, 213, 213, 254, 254], "q = (1, 0, 1/2) ≡ (0, 1, 1/2)": [18, 18, 34, 34, 40, 40, 47, 47, 50, 50, 63, 63, 66, 66, 72, 72, 74, 74, 80, 80, 82, 82, 99, 99, 106, 106, 106, 106, 112, 112, 117, 117, 124, 124, 125, 125, 127, 127, 136, 136, 141, 141, 149, 149, 154, 154, 181, 181, 212, 212, 213, 213, 254, 254], "q = (1/2, 1/2, 0)": [50, 52, 55, 58, 60, 63, 64, 65, 68, 69, 69, 70, 75, 76, 77, 78, 79, 82, 84, 86, 92, 94, 95, 102, 106, 110, 112, 113, 114, 116, 119, 120, 121, 127, 132, 132, 135, 136, 137, 141, 142, 143, 148, 153, 157, 160, 172, 173, 204, 205, 221, 221, 252, 252], "q = (1/2, 1/2, 1/2)": [50, 50, 57, 57, 60, 60, 64, 64, 68, 68, 70, 70, 74, 74, 77, 77, 82, 82, 84, 84, 93, 93, 97, 97, 110, 110, 113, 113, 114, 114, 119, 119, 123, 123, 133, 133, 135, 135, 139, 139, 142, 142, 152, 152, 158, 158, 173, 173, 205, 205, 221, 221, 252, 252]}, "dispersion_cm-1": {"(ζ, 0, 0)": {"ζ = 0": [0, 0, 0, 33, 40, 42, 46, 47, 51, 56, 61, 61, 62, 62, 70, 75, 77, 79, 82, 82, 84, 85, 86, 102, 103, 103, 106, 107, 110, 115, 118, 119, 122, 123, 126, 126, 133, 133, 135, 139, 141, 141, 148, 150, 150, 160, 175, 175, 208, 210, 212, 213, 254, 255], "ζ = 1/2*": [51, 53, 54, 59, 61, 63, 63, 65, 65, 68, 71, 72, 74, 75, 76, 76, 79, 83, 83, 87, 92, 93, 96, 102, 105, 110, 112, 113, 115, 116, 119, 120, 121, 127, 132, 133, 134, 136, 138, 141, 142, 142, 148, 153, 156, 161, 172, 173, 204, 205, 221, 221, 252, 252], "ζ = 1": [15, 26, 32, 32, 35, 37, 41, 49, 54, 55, 55, 56, 64, 66, 72, 76, 78, 79, 81, 84, 86, 88, 92, 102, 102, 104, 104, 107, 109, 115, 118, 119, 123, 123, 126, 126, 126, 129, 131, 136, 140, 141, 145, 151, 153, 157, 180, 182, 211, 212, 212, 214, 254, 255]}, "(0, ζ, 0)": {"ζ = 0": [0, 0, 0, 33, 40, 42, 46, 47, 51, 56, 61, 61, 62, 62, 70, 75, 77, 79, 82, 82, 84, 85, 86, 102, 103, 103, 106, 107, 110, 115, 118, 119, 122, 123, 126, 126, 133, 133, 135, 139, 141, 141, 148, 150, 150, 160, 175, 175, 208, 210, 212, 213, 254, 255], "ζ = 1/2*": [12, 19, 23, 31, 36, 40, 45, 48, 51, 55, 57, 61, 64, 65, 71, 74, 78, 80, 81, 82, 83, 87, 91, 102, 103, 104, 104, 107, 110, 115, 118, 119, 123, 124, 125, 126, 129, 132, 133, 137, 140, 141, 145, 150, 153, 159, 178, 179, 210, 211, 212, 213, 254, 255], "ζ = 1": [15, 26, 32, 32, 35, 37, 41, 49, 54, 55, 55, 56, 64, 66, 72, 76, 78, 79, 81, 84, 86, 88, 92, 102, 102, 104, 104, 107, 109, 115, 118, 119, 123, 123, 126, 126, 126, 129, 131, 136, 140, 141, 145, 151, 153, 157, 180, 182, 211, 212, 212, 214, 254, 255]}, "(0, 0, ζ)": {"ζ = 0": [0, 0, 0, 33, 40, 42, 46, 47, 51, 56, 61, 61, 62, 62, 70, 75, 77, 79, 82, 82, 84, 85, 86, 102, 103, 103, 106, 107, 110, 115, 118, 119, 122, 123, 126, 126, 133, 133, 135, 139, 141, 141, 148, 150, 150, 160, 175, 175, 208, 210, 212, 213, 254, 255], "ζ = 1/4*": [9, 15, 18, 29, 41, 42, 45, 48, 49, 55, 58, 61, 61, 67, 68, 75, 75, 77, 81, 82, 83, 85, 91, 101, 104, 104, 106, 109, 109, 115, 117, 118, 122, 124, 125, 126, 134, 135, 136, 139, 141, 141, 147, 150, 152, 159, 175, 175, 208, 210, 212, 213, 254, 254], "ζ = 1/2": [17, 17, 29, 29, 37, 37, 48, 48, 52, 52, 58, 58, 62, 62, 73, 73, 75, 75, 81, 81, 84, 84, 96, 96, 106, 106, 107, 107, 112, 112, 117, 117, 123, 123, 125, 125, 135, 135, 138, 138, 141, 141, 149, 149, 155, 155, 175, 175, 209, 209, 213, 213, 254, 254]}}, "density_of_states": {"bin_width_cm-1": 20, "percent_of_modes": [1, 3, 11, 16, 13, 15, 14, 11, 4, 0, 7, 1, 4]}, "mean_frequency_cm-1": 114, "mean_frequency_by_element_cm-1": {"Ba": 84, "La": 105, "Mn": 174, "Se": 116}, "debye_temperature_of_the_mean_frequency_K": 219, "widest_gap_cm-1": 31, "branch_groups": [{"branches": 46, "range_cm-1": [0, 161], "kinetic_energy_percent": {"Se": 58, "Ba": 26, "La": 11}}, {"branches": 2, "range_cm-1": [171, 182], "kinetic_energy_percent": {"Se": 69, "La": 29}}, {"branches": 4, "range_cm-1": [204, 221], "kinetic_energy_percent": {"Mn": 63, "Se": 33}}, {"branches": 2, "range_cm-1": [252, 255], "kinetic_energy_percent": {"Mn": 67, "Se": 33}}], "zero_point_energy_meV_per_atom": 21.2, "vibrational_free_energy_meV_per_atom": {"50 K": 20, "100 K": 13, "200 K": -14, "298 K": -54, "600 K": -218, "1000 K": -497}, "vibrational_entropy_J_per_K_mol_atoms": {"50 K": 7.3, "100 K": 18.4, "200 K": 33.6, "298 K": 43.1, "600 K": 60.2, "1000 K": 72.9}, "isochoric_heat_capacity_J_per_K_mol_atoms": {"50 K": 12.1, "100 K": 19.7, "200 K": 23.4, "298 K": 24.2, "600 K": 24.8, "1000 K": 24.9}, "isochoric_specific_heat_at_298_K_J_per_g_K": 0.252, "mean_on_site_force_constant_N_per_m": {"Ba": 64, "La": 108, "Mn": 116, "Se": 73}, "rms_displacement_along_one_axis_at_298_K_Å": {"Ba": 0.114, "La": 0.108, "Mn": 0.127, "Se": 0.123}, "rms_displacement_along_one_axis_at_0_K_Å": {"Ba": 0.041, "La": 0.039, "Mn": 0.051, "Se": 0.048}, "rms_displacement_by_axis_at_298_K_Å": {"Ba": {"a": 0.099, "b": 0.125, "c": 0.115}, "La": {"a": 0.091, "b": 0.12, "c": 0.112}, "Mn": {"a": 0.106, "b": 0.138, "c": 0.134}, "Se": {"a": 0.107, "b": 0.135, "c": 0.125}}}, "structure": {"cell": {"a": 4.439, "b": 18.279, "c": 13.361}, "sites": [["Ba", "4a", 0, 0.1188, 0], ["Ba", "4a", 0, 0.1277, 0.3445], ["La", "4a", 0, 0.1899, 0.6576], ["Mn", "4a", 0, 0.4554, 0.2596], ["Se", "4a", 0, 0.0211, 0.6787], ["Se", "4a", 0, 0.3076, 0.0099], ["Se", "4a", 0, 0.3252, 0.3172], ["Se", "4a", 0, 0.3462, 0.6725], ["Se", "4a", 0, 0.4942, 0.9238]], "relaxed_in": "r²SCAN+rVV10", "starting_structure": "a calculated one from the Alexandria database"}, "ground_state": {"method": "r²SCAN+rVV10", "program": "dft", "energy_above_hull_meV_per_atom": 76, "magnetic_order": "antiferromagnetic"}, "notes_on_the_results": {"notes": ["For the interpolation, each force constant is shared among its pair's periodic images, with weights that fall as the seventh power of their distance, and the shares are then adjusted to meet Born and Huang's conditions of rotational invariance and zero stress. That leaves the modes at the superlattice's own wavevectors as they were calculated.", "With so small a gap the electrons are smeared by 0.15 eV, as a metal's are, which can put some of them across it.", "The zone's boundary is listed only where a wave doubles the cell. The softest mode there has 46% of its kinetic energy on Se and 45% on Ba.", "The forces are those of its calculated antiferromagnetic order at 0 K.", "The dispersion's lines are in the reciprocal axes of the conventional cell, and run from Γ up to the wave that doubles the primitive cell. A point with * is interpolated, which is least sure for the lowest branches, and can make a real mode imaginary, or an imaginary one real. On a superlattice under 10 Å across, a low mode with * can be off by half or more, as one was in our test of HfVGe. The moments make some equivalent directions unlike. Each line is only one of those, and its indices don't say which. Without the LO–TO splitting, its longitudinal modes may be too low at ζ = 0, and any interpolated point is less sure.", "The remaining notes are on the crystal's structure and ground state.", "Against the structure on which the magnetic orders were first compared, the lowest one's relaxation strains the crystal by up to 1.6% and shifts atoms by up to 0.12 Å.", "Calculated moments can open a gap as narrow as this crystal's in one that is really a metal, as r²SCAN's do in TaSe₂, though a real gap may also be wider."]}, "run_times": {"this_property": ["r²SCAN+rVV10 single point, 299 runs (spin-polarised): from 53 s (36 atoms, 48 k-points) to 7.0 min (72 atoms, 48 k-points) on 16 vCPUs, summing to 14 h.", "r²SCAN+rVV10 single point, 27 runs (72 atoms, 48 k-points, spin-polarised): 3.2 to 8.0 min each on 32 vCPUs, summing to 2.1 h.", "phonopy, phonon spectrum and thermal properties from given force constants (18 atoms): 2 s on 4 vCPUs (AMD EPYC).", "phonopy, phonon spectrum and thermal properties from given force constants (18 atoms): 3 s on 1 vCPU (Intel Xeon).", "phonopy, phonon density of states from given force constants (18 atoms): 1 s on 1 vCPU (Intel Xeon).", "phonopy, phonon dispersion from given force constants (18 atoms): 1 s on 1 vCPU (Intel Xeon).", "Together these used 293 vCPU-hours."]}}